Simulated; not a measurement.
{"formula": "TiV7O12", "space_group": "P1", "property": "dielectric response", "method": {"name": "r²SCAN+U (U = 1.4 eV on Ti and 1 eV on V) finite displacements for the vibrations and the Born charges, by forces and Berry phases, and HSE06 perturbation theory for the electronic permittivity, at 0 K, in its magnetic order", "program": "dft", "known_error": "In our tests of this method on magnetic insulators in which HSE06 gave a value, most of them with a U, the electronic permittivity was typically 5% from the measured one (12 crystals, whose mean errors reached 10%), and the static one typically 7% (15, many measured at room temperature, whose mean errors reached 21%)."}, "notes": ["Perturbation theory here doesn't take r²SCAN with spin, so the electronic permittivity is HSE06's, on the same structure.", "The indices and the reflectance, at normal incidence, hold well below the gap and above the vibrations, and the polarisability is by Clausius and Mossotti's relation. A single permittivity is a mean over directions, and the single index and the reflectance follow from the mean electronic permittivity. The principal indices are listed lowest first, and the birefringence is their spread.", "Tensors have x along a and y in the plane of a and b, and a Born tensor is that of the atom at its site's listed position, with a row for each direction of the field. An element's sites are numbered in the structure's order.", "The listed frequencies are harmonic, at Γ and transverse, with each degenerate set given once. Stability away from Γ wasn't calculated.", "The static permittivity is for a cell that keeps its shape, so it leaves out any part from a piezoelectric strain.", "The remaining notes are on the crystal's structure and ground state.", "In our tests on oxides, the gap in r²SCAN with a U missed measured ones by 0.5 eV on average, and was about as often too wide as too narrow.", "r²SCAN+U can choose the wrong magnetic order, or give one to a crystal that really has none."], "caution": "Some of these results are doubtful; see the notes after them.", "structure": {"cell": {"a": 5.021, "b": 5.482, "c": 7.461, "alpha": 96.56, "beta": 90, "gamma": 89.73}, "sites": [["Ti", "1a", -0.0074, 0.0037, -0.0022], ["V", "1a", -0.0054, 0.4114, 0.2979], ["V", "1a", 0.4973, 0.5171, 0.4896], ["V", "1a", 0.4956, 0.9069, 0.7904], ["V", "1a", 0.4953, 0.5067, 0.9921], ["V", "1a", 0.501, 0.9005, 0.3005], ["V", "1a", 0.9962, 0.0157, 0.4921], ["V", "1a", 0.9969, 0.4061, 0.7929], ["O", "1a", 0.1491, 0.3611, 0.5505], ["O", "1a", 0.1451, 0.0566, 0.2317], ["O", "1a", 0.1806, 0.7122, 0.8986], ["O", "1a", 0.3058, 0.2001, 0.8969], ["O", "1a", 0.3403, 0.8668, 0.5503], ["O", "1a", 0.3396, 0.5507, 0.2338], ["O", "1a", 0.6445, 0.5582, 0.7438], ["O", "1a", 0.6611, 0.8626, 0.043], ["O", "1a", 0.6918, 0.2111, 0.3935], ["O", "1a", 0.8144, 0.7117, 0.3956], ["O", "1a", 0.8499, 0.0586, 0.7451], ["O", "1a", 0.843, 0.3559, 0.0405]], "relaxed_in": "r²SCAN+U (U = 1.4 eV on Ti and 1 eV on V)", "starting_structure": "a guess, made by putting other elements into another crystal's structure, and relaxing or resizing it with learned potentials"}, "values": {"static_permittivity": 26.4, "electronic_permittivity": 8.64, "ionic_permittivity": 17.7, "refractive_index": 2.94, "principal_refractive_indices": [2.618, 2.69, 3.439], "birefringence": 0.821, "reflectance_below_the_gap": 0.242, "electronic_polarisability_Å3_per_formula_unit": 35.0, "static_permittivity_tensor": [[20.6, -1.3, 0.6], [-1.3, 38.0, -2.6], [0.6, -2.6, 20.5]], "electronic_permittivity_tensor": [[6.97, -0.04, -0.17], [-0.04, 11.0, -1.8], [-0.17, -1.8, 7.97]], "born_charges_e": [{"site": "Ti", "mean": 6.33, "tensor": [[6.07, -0.14, -0.09], [0.41, 5.61, -0.32], [0.02, 0.38, 7.32]]}, {"site": "V1", "mean": 3.72, "tensor": [[4.33, 0.51, -0.91], [-0.8, 4.0, 1.83], [-0.74, 0.04, 2.84]]}, {"site": "V2", "mean": 2.32, "tensor": [[2.65, 1.04, 0.27], [0.32, 2.7, -1.15], [0.04, -0.92, 1.61]]}, {"site": "V3", "mean": 3.12, "tensor": [[2.97, -0.71, 0.15], [-0.53, 2.45, -0.22], [0.62, 1.69, 3.93]]}, {"site": "V4", "mean": 4.52, "tensor": [[4.08, 0.4, -0.33], [0.18, 3.92, -0.92], [-0.57, -0.54, 5.56]]}, {"site": "V5", "mean": 1.52, "tensor": [[1.78, -0.6, -0.22], [-0.02, 1.12, 0.27], [0.19, 0, 1.67]]}, {"site": "V6", "mean": 4.13, "tensor": [[4.56, -0.34, 1.25], [0.44, 5.38, 1.96], [0.09, -0.3, 2.44]]}, {"site": "V7", "mean": 4.13, "tensor": [[3.41, -0.1, -0.32], [-0.8, 5.0, -0.5], [-0.26, 0.06, 4.0]]}, {"site": "O1", "mean": -3.0, "tensor": [[-3.36, -1.42, 0.53], [-1.37, -3.07, 1.11], [0.94, 0.32, -2.59]]}, {"site": "O2", "mean": -3.24, "tensor": [[-2.95, 1.15, -0.4], [1.74, -2.87, 0.88], [-1.23, -0.09, -3.9]]}, {"site": "O3", "mean": -2.39, "tensor": [[-2.81, -0.41, 0.09], [0.47, -2.34, -0.23], [0.56, -1.09, -2.01]]}, {"site": "O4", "mean": -2.81, "tensor": [[-3.0, -0.07, 0.29], [-0.43, -3.36, -0.13], [0.5, -0.85, -2.07]]}, {"site": "O5", "mean": -1.86, "tensor": [[-3.45, 1.7, -0.52], [1.2, -0.91, -1.17], [-0.29, -0.85, -1.23]]}, {"site": "O6", "mean": -2.51, "tensor": [[-3.27, -1.58, 0.34], [-0.73, -0.73, -1.29], [0.62, -0.44, -3.53]]}, {"site": "O7", "mean": -2.62, "tensor": [[-2.23, 0.51, -0.28], [1.8, -2.9, 2.23], [-0.79, 1.17, -2.72]]}, {"site": "O8", "mean": -2.76, "tensor": [[-2.57, -0.59, 0.07], [-1.7, -1.95, 1.81], [0.56, 0.23, -3.75]]}, {"site": "O9", "mean": -2.91, "tensor": [[-0.6, 0.09, -0.03], [-0.48, -7.56, -1.46], [0.31, 0.99, -0.57]]}, {"site": "O10", "mean": -0.44, "tensor": [[-1.18, -0.25, 0.03], [-0.48, 0.83, -1.28], [0.08, -0.71, -0.96]]}, {"site": "O11", "mean": -2.38, "tensor": [[-1.9, -0.2, -0.04], [-0.08, -2.43, -0.94], [-0.21, 0.41, -2.79]]}, {"site": "O12", "mean": -2.88, "tensor": [[-2.51, 1.03, 0.11], [0.85, -2.9, -0.47], [-0.45, 0.49, -3.24]]}], "infrared_active_frequencies_cm-1": [132, 157, 163, 186, 196, 218, 225, 227, 234, 242, 248, 271, 276, 283, 286, 289, 299, 306, 314, 315, 331, 339, 345, 350, 351, 362, 365, 378, 387, 392, 397, 405, 410, 417, 421, 440, 443, 450, 467, 479, 482, 486, 494, 505, 516, 531, 532, 534, 544, 557, 566, 575, 578, 599, 607, 637, 657], "permittivity_that_each_adds": [0.43, 3.06, 0.6, 0.33, 0.6, 0.02, 0.06, 0.06, 0.16, 0.33, 0.09, 0.13, 0.38, 0.07, 0.01, 0.07, 0.29, 0.2, 0.04, 0.61, 0.22, 0.11, 0.16, 0.2, 0.2, 0.45, 0.42, 0.15, 0.44, 0.04, 0.37, 0.0, 0.11, 0.09, 0.87, 0.18, 0.84, 0.54, 1.28, 1.1, 0.46, 0.61, 0.04, 0.05, 0.14, 0.15, 0.07, 0.1, 0.19, 0.27, 0.22, 0.02, 0.01, 0.02, 0.0, 0.04, 0.03], "other_optical_frequencies_cm-1": [], "highest_polar_longitudinal_frequency_cm-1": 728}, "ground_state": {"method": "r²SCAN+U", "program": "dft", "energy_above_hull_meV_per_atom": 2, "magnetic_order": "antiferromagnetic"}, "notes_on_the_results": {"notes": ["Of the 17.7 that the ions add to the mean permittivity, 3.06 comes from the vibration at 157 cm⁻¹ (kinetic energy 70% V, 16% O and 14% Ti). The lowest vibration that adds 0.1 or more is at 132 cm⁻¹ (66% V and 25% O), and adds 0.43. The polar vibrations' mean frequency, weighted by what each adds and taken over inverse squares, is 250 cm⁻¹.", "The lowest optical vibration's kinetic energy is 66% V and 25% O, and the highest one's 98% O.", "Where the gap without exact exchange is narrow or closed, as it is here, HSE06's electronic permittivity can be far off.", "For comparison, the crystal was relaxed again and calculated wholly in PBEsol, with a U of 2.4 eV on V. Its volume there is 1.1% smaller. Its gap on the k-mesh is then 0.44 eV. That gives a mean electronic permittivity of 15.15 and a static one of 37.1, with the lowest vibration at 125 cm⁻¹. That relaxation, and any run in PBEsol with phonons or Berry phases, count in this record's times, but not in its values.", "The remaining notes are on the crystal's structure and ground state.", "Against the structure on which the magnetic orders were first compared, the lowest one's relaxation strains the crystal by up to 1.1% and shifts atoms by up to 0.08 Å."]}, "run_times": {"this_property": ["r²SCAN+U finite-difference Γ-point phonons with their ground state (40 atoms, 112 k-points, spin-polarised): 3.9 h on 16 vCPUs (AMD EPYC).", "r²SCAN+U single point with Berry-phase polarisation, 121 runs (40 atoms, 175 k-points, spin-polarised): 2.3 to 6.8 min each on 16 vCPUs, summing to 9.1 h.", "HSE06 single point (40 atoms, 24 k-points, spin-polarised): 62 min on 16 vCPUs (AMD EPYC).", "HSE06 DFPT permittivity and Born charges with their ground state (40 atoms, 24 k-points, further k-points of its own for the field's response, spin-polarised): 30 min on 32 vCPUs (AMD EPYC).", "PBEsol+U single point, 4 runs (40 atoms, spin-polarised): from 20 s (36 k-points) to 74 s (128 k-points) on 16 vCPUs (AMD EPYC), summing to 3.1 min.", "PBEsol+U search for the lowest filling of the orbitals (40 atoms, 8 k-points, spin-polarised, light settings): 65 s on 16 vCPUs (AMD EPYC).", "PBEsol+U relaxation (40 atoms, 54 k-points, spin-polarised, 7 steps): 2.1 min on 16 vCPUs (AMD EPYC).", "PBEsol+U single point with band energies, 2 runs (40 atoms, 112 k-points, spin-polarised): 2.2 min (bands at 83 k-points) and 3.0 min (bands at 179 k-points) on 16 vCPUs (AMD EPYC).", "PBEsol+U DFPT Γ-point phonons, permittivity and Born charges with their ground state (40 atoms, 112 k-points, further k-points of its own for the field's response, spin-polarised): 85 min on 16 vCPUs (AMD EPYC).", "Together these used 267 vCPU-hours."]}}